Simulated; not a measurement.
{"formula": "Al2O3", "crystal": "Al2O3", "space_group": "R-3c", "property": "how much a point defect lowers the lattice thermal conductivity", "of": {"defect": "Sn on Al's site", "site": "12c (0, 0, 0.1482)", "charge": -1, "unpaired_electrons": 0, "guest's_distance_from_that_site_in_r²SCAN_Å": 0.42, "masses_amu": {"Sn": 118.7, "Al": 27.0}, "1e20_per_cm3_as_percent_of_the_atoms": 0.085}, "series": ["Defects on Al's site in Al2O3, at a charge of −1, as scatterers of heat", "Sn on Al's site in Al2O3, at each charge, as a scatterer of heat", "Sn on Al's site in different crystals, at a charge of −1, as a scatterer of heat"], "method": {"programs": "VASP 6.6.1 for the forces, phono3py 4.13 for three-phonon scattering and the Boltzmann equation, FourPhonon 1.3 for four-phonon scattering, and our own scripts for the sum over the three lowest branches, isotope scattering (by Tamura's formula), relaxations, force constants and T-matrix", "steps": ["The defect's spin and starting structure were taken from a separate search of ours in VASP, among several structures. By that search's energies in r²SCAN, set against HSE06's band edges, this is its stable charge for Fermi levels from 5.9 to 8.11 eV above the valence-band top, in a gap of 8.11 eV.", "It was relaxed in r²SCAN in supercells of 80 and 160 sites, and from r²SCAN's structure in HSE06 and in PBEsol in 80, each at that method's own lattice constants, in a uniform background charge. Its distances and stretching constants are given for the large supercell in r²SCAN, and for the small one in the other two.", "In each of those, force constants were calculated for the guest and its first neighbours, and for any far-moved or spin-bearing atoms and their neighbours, by moves of ±0.02 Å, with symmetry used for equivalent atoms. In r²SCAN's small supercell that was done for the nearest 17 atoms, out to about the second neighbours, and every method takes the outer ones' part from there. HSE06 and PBEsol take the change from the small supercell to the large one from r²SCAN. Further out, to about 8 Å, the change in the force constants comes from the defect's strain and the pure crystal's third-order constants.", "Each phonon's rate of scattering is the T-matrix's, which holds to all orders for one defect in an endless crystal (after Mingo and others, 2010). It's averaged over the defect's orientations, multiplied by the concentration, and added to the phonon's other rates. A rate that is given for a frequency is a weighted mean over the phonons within about 12% of it, each scaled to it as the fourth power (or within about 20% and as the square, for the pure crystal's). So near a sharp resonance it can be far from the rate at that very frequency. Mass and bonds interfere, so their separate parts don't add up to the whole. A resonance here is a frequency at which one scattering channel's phase shift rises through an odd multiple of π/2, where that channel scatters as strongly as it can. It may be sharp or very broad, and is counted only if the shift goes on by at least 0.1π before it falls back. The shifts are found with the crystal's spectrum smoothed over about 0.2% of its highest frequency, so a resonance that needs a sharper feature of that spectrum, such as a flat band's edge, isn't counted. In 200 tests on coarser grids of frequencies and wavevectors, 96% gave the same result within 3%. In the others the lowest resonance moved by up to 60%, or was found on only one grid.", "The pure crystal was relaxed in each method, at 0 K and with no thermal expansion. HSE06's was relaxed in r²SCAN with the hybrid's change in the forces and stress added, as found in a supercell of 80 atoms.", "Its harmonic force constants come from moving each atom by ±0.02 Å, in r²SCAN in a supercell of 160 atoms. HSE06's and PBEsol's are those, plus the method's own difference from r²SCAN in 80 atoms. Each supercell has one k-point, away from Γ, and a cutoff of 420 eV. The dipoles' long-range part has VASP's Born charges in PBEsol, and the electronic permittivity in r²SCAN from our DFT code. It's multiplied by 1.01 in HSE06 and 0.92 in PBEsol, as fitted to their distant force constants.", "Its third- and fourth-order constants were fitted to the forces in small, randomly shaken supercells, in r²SCAN and in PBEsol. HSE06 has no fit of its own. It takes r²SCAN's, with the third order multiplied by 0.99, the ratio of the two methods' cubic forces in one shaken supercell.", "The conductivity is the lattice's alone, with three-phonon, four-phonon and natural isotope scattering, and is a mean over directions unless one is named. Relaxation times were summed over a mesh of 2,535 wavevectors, except in the three lowest branches, which our own script summed over 6,000 distinct ones that crowd towards Γ. There the three- and four-phonon rates are interpolated, with the three-phonon ones near Γ calculated on meshes two and four times as fine. For longer waves than were calculated, both are taken to fall as the square of the frequency. What the full solution of the Boltzmann equation adds to the relaxation times' result was taken from a mesh of 441 wavevectors, and the tunnelling between branches was added."], "known_error": "This method missed our pass mark against measurements at 300 K. For 11 impurities that give few free carriers, r²SCAN's added thermal resistivity is typically off by a factor of 1.6, either way, where the mark was 1.5. The worst three are off by 2.5 to 3, and the conductivity itself typically by 22%. Of 21 pairs of their samples that differ clearly, 15 are in the right order. A twelfth impurity gave no result. No oxide is in that check. It's much worse for dopants that give free carriers. For five in Si, 3C-SiC and GaN, the measured added resistivity is typically four times r²SCAN's, and can be far more, probably because the carriers' own scattering is left out. So these values aren't those of a crystal with that many free carriers. The change in the force constants is cut off beyond the nearest atoms, in every method alike. Against r²SCAN's own forces for a frozen sound wave, on ten dopants, that put the bonds' part of the scattering off by about 10% in the middle of the acoustic band, and by a typical factor of 1.5 (2.7 at worst) at the lowest frequencies tested, either way. Against published calculations of 12 defects, r²SCAN's added resistivity is within 40% for nine. For three shallow dopants it's about two to four times smaller than theirs, which we haven't explained."}, "results": {"r²SCAN": {"mean_conductivity_at_300_K_without_free_carriers_W_per_m_K": {"pure": 38.8, "1e17 per cm³": 38.8, "1e18 per cm³": 38.5, "1e19 per cm³": 36.2, "1e20 per cm³": 26.2, "1e21 per cm³": 12.1}, "defects_per_cm3_that_lower_it_by": {"a tenth": 1.6e+19, "half": 2.8e+20}, "with_1e20_defects_per_cm3": {"fall_at_300_K_percent": 32, "added_thermal_resistivity_at_300_K_m_K_per_kW": 12, "conductivity_at_300_K_with_part_of_the_scattering_W_per_m_K": {"the change of mass alone": 29.8, "the change of the bonds alone": 31.5}, "other_conductivities_W_per_m_K": {"across c, at 300 K": {"pure": 38.9, "with_defects": 26.5}, "along c, at 300 K": {"pure": 38.7, "with_defects": 25.7}, "at 200 K": {"pure": 76.0, "with_defects": 41.2}, "at 400 K": {"pure": 26.5, "with_defects": 19.9}, "at 600 K": {"pure": 16.7, "with_defects": 13.9}, "with boundaries that limit free paths to 20 nm, at 300 K": {"pure": 13.3, "with_defects": 10.3}, "with boundaries that limit free paths to 100 nm, at 300 K": {"pure": 22.5, "with_defects": 15.4}, "with boundaries that limit free paths to 1000 nm, at 300 K": {"pure": 32.2, "with_defects": 20.8}}, "below_which_half_of_the_heat_is_carried_by_relaxation_times_at_300_K": {"frequency_THz": {"pure": 5.1}, "free_path_nm": {"pure": 53}}, "mean_scattering_rates_of_phonons_at_300_K_per_ns": {"2 THz": {"by_the_defects": 2.5, "by_their_mass_alone": 1.1, "by_their_bonds_alone": 0.8, "in_the_pure_crystal": 33}, "3 THz": {"by_the_defects": 44, "by_their_mass_alone": 9.9, "by_their_bonds_alone": 3.9, "in_the_pure_crystal": 75}, "4 THz": {"by_the_defects": 390, "by_their_mass_alone": 90, "by_their_bonds_alone": 13, "in_the_pure_crystal": 130}, "6 THz": {"by_the_defects": 120, "by_their_mass_alone": 160, "by_their_bonds_alone": 130, "in_the_pure_crystal": 260}, "8 THz": {"by_the_defects": 160, "by_their_mass_alone": 78, "by_their_bonds_alone": 180, "in_the_pure_crystal": 360}, "12 THz": {"by_the_defects": 230, "by_their_mass_alone": 42, "by_their_bonds_alone": 230, "in_the_pure_crystal": 350}}}, "lowest_resonance": {"frequency_THz": 3.6}, "the_guest's_neighbours": [{"to": "3 O", "distance_Å": 2.15, "stretching_constant_eV_per_Å2": 7.1}, {"to": "3 O", "distance_Å": 2.39, "stretching_constant_eV_per_Å2": 1.3}], "Al's_neighbours_in_the_pure_crystal": [{"to": "3 O", "distance_Å": 1.85, "stretching_constant_eV_per_Å2": 6.7}, {"to": "3 O", "distance_Å": 1.97, "stretching_constant_eV_per_Å2": 1.5}], "principal_stiffnesses_against_moving_that_atom_alone_eV_per_Å2": {"Sn": [11.5, 20.8, 20.8], "Al in the pure crystal": [20.3, 23.0, 23.0]}}, "HSE06": {"mean_conductivity_at_300_K_without_free_carriers_W_per_m_K": {"pure": 36.7, "1e17 per cm³": 36.6, "1e18 per cm³": 36.4, "1e19 per cm³": 34.3, "1e20 per cm³": 25.1, "1e21 per cm³": 11.7}, "defects_per_cm3_that_lower_it_by": {"a tenth": 1.7e+19, "half": 2.9e+20}, "with_1e20_defects_per_cm3": {"fall_at_300_K_percent": 32, "added_thermal_resistivity_at_300_K_m_K_per_kW": 13, "conductivity_at_300_K_with_part_of_the_scattering_W_per_m_K": {"the change of mass alone": 28.5, "the change of the bonds alone": 30.0}, "other_conductivities_W_per_m_K": {"across c, at 300 K": {"pure": 36.7, "with_defects": 25.3}, "along c, at 300 K": {"pure": 36.6, "with_defects": 24.6}, "at 200 K": {"pure": 71.3, "with_defects": 39.3}, "at 400 K": {"pure": 25.2, "with_defects": 19.1}, "at 600 K": {"pure": 15.9, "with_defects": 13.3}, "with boundaries that limit free paths to 20 nm, at 300 K": {"pure": 12.9, "with_defects": 10.1}, "with boundaries that limit free paths to 100 nm, at 300 K": {"pure": 21.5, "with_defects": 14.9}, "with boundaries that limit free paths to 1000 nm, at 300 K": {"pure": 30.5, "with_defects": 20.0}}, "below_which_half_of_the_heat_is_carried_by_relaxation_times_at_300_K": {"frequency_THz": {"pure": 5.1}, "free_path_nm": {"pure": 51}}, "mean_scattering_rates_of_phonons_at_300_K_per_ns": {"2 THz": {"by_the_defects": 2.7, "by_their_mass_alone": 1.2, "by_their_bonds_alone": 0.87, "in_the_pure_crystal": 35}, "3 THz": {"by_the_defects": 53, "by_their_mass_alone": 11, "by_their_bonds_alone": 4.2, "in_the_pure_crystal": 80}, "4 THz": {"by_the_defects": 380, "by_their_mass_alone": 99, "by_their_bonds_alone": 14, "in_the_pure_crystal": 140}, "6 THz": {"by_the_defects": 120, "by_their_mass_alone": 140, "by_their_bonds_alone": 150, "in_the_pure_crystal": 280}, "8 THz": {"by_the_defects": 170, "by_their_mass_alone": 76, "by_their_bonds_alone": 170, "in_the_pure_crystal": 380}, "12 THz": {"by_the_defects": 240, "by_their_mass_alone": 41, "by_their_bonds_alone": 230, "in_the_pure_crystal": 380}}}, "lowest_resonance": {"frequency_THz": 3.5}, "the_guest's_neighbours": [{"to": "3 O", "distance_Å": 2.14, "stretching_constant_eV_per_Å2": 7.4}, {"to": "3 O", "distance_Å": 2.39, "stretching_constant_eV_per_Å2": 1.1}], "Al's_neighbours_in_the_pure_crystal": [{"to": "3 O", "distance_Å": 1.85, "stretching_constant_eV_per_Å2": 6.4}, {"to": "3 O", "distance_Å": 1.97, "stretching_constant_eV_per_Å2": 1.4}], "principal_stiffnesses_against_moving_that_atom_alone_eV_per_Å2": {"Sn": [11.2, 20.5, 20.5], "Al in the pure crystal": [19.9, 22.7, 22.7]}}, "PBEsol": {"mean_conductivity_at_300_K_without_free_carriers_W_per_m_K": {"pure": 35.9, "1e17 per cm³": 35.9, "1e18 per cm³": 35.6, "1e19 per cm³": 33.5, "1e20 per cm³": 24.6, "1e21 per cm³": 11.5}, "defects_per_cm3_that_lower_it_by": {"a tenth": 1.7e+19, "half": 3e+20}, "with_1e20_defects_per_cm3": {"fall_at_300_K_percent": 31, "added_thermal_resistivity_at_300_K_m_K_per_kW": 13, "conductivity_at_300_K_with_part_of_the_scattering_W_per_m_K": {"the change of mass alone": 27.8, "the change of the bonds alone": 29.3}, "other_conductivities_W_per_m_K": {"across c, at 300 K": {"pure": 36.1, "with_defects": 25.0}, "along c, at 300 K": {"pure": 35.5, "with_defects": 23.9}, "at 200 K": {"pure": 69.5, "with_defects": 38.5}, "at 400 K": {"pure": 24.7, "with_defects": 18.7}, "at 600 K": {"pure": 15.6, "with_defects": 13.0}, "with boundaries that limit free paths to 20 nm, at 300 K": {"pure": 12.7, "with_defects": 9.98}, "with boundaries that limit free paths to 100 nm, at 300 K": {"pure": 21.2, "with_defects": 14.7}, "with boundaries that limit free paths to 1000 nm, at 300 K": {"pure": 29.9, "with_defects": 19.7}}, "below_which_half_of_the_heat_is_carried_by_relaxation_times_at_300_K": {"frequency_THz": {"pure": 5.0}, "free_path_nm": {"pure": 49}}, "mean_scattering_rates_of_phonons_at_300_K_per_ns": {"2 THz": {"by_the_defects": 3.0, "by_their_mass_alone": 1.3, "by_their_bonds_alone": 0.84, "in_the_pure_crystal": 36}, "3 THz": {"by_the_defects": 89, "by_their_mass_alone": 12, "by_their_bonds_alone": 4.1, "in_the_pure_crystal": 81}, "4 THz": {"by_the_defects": 370, "by_their_mass_alone": 120, "by_their_bonds_alone": 14, "in_the_pure_crystal": 140}, "6 THz": {"by_the_defects": 110, "by_their_mass_alone": 120, "by_their_bonds_alone": 160, "in_the_pure_crystal": 280}, "8 THz": {"by_the_defects": 160, "by_their_mass_alone": 72, "by_their_bonds_alone": 160, "in_the_pure_crystal": 360}, "12 THz": {"by_the_defects": 230, "by_their_mass_alone": 39, "by_their_bonds_alone": 220, "in_the_pure_crystal": 380}}}, "lowest_resonance": {"frequency_THz": 3.3}, "the_guest's_neighbours": [{"to": "3 O", "distance_Å": 2.14, "stretching_constant_eV_per_Å2": 7.6}, {"to": "3 O", "distance_Å": 2.41, "stretching_constant_eV_per_Å2": 1.4}], "Al's_neighbours_in_the_pure_crystal": [{"to": "3 O", "distance_Å": 1.86, "stretching_constant_eV_per_Å2": 6.4}, {"to": "3 O", "distance_Å": 1.97, "stretching_constant_eV_per_Å2": 1.6}], "principal_stiffnesses_against_moving_that_atom_alone_eV_per_Å2": {"Sn": [10.5, 19.9, 19.9], "Al in the pure crystal": [19.0, 21.7, 21.7]}}}, "agreement": "At 300 K, 1e20 of these defects per cm³ lower the mean conductivity by 32% in r²SCAN, 32% in HSE06 and 31% in PBEsol. So the methods agree closely on the added resistivity, whose largest value is 1.03 times the smallest. Beside that of the Al that it replaces, the guest's mean stiffness is 20% lower in r²SCAN, 20% lower in HSE06 and 19% lower in PBEsol. In every method the changes of mass and of the bonds scatter about equally. The lowest resonance is at 3.6 THz in r²SCAN, 3.5 THz in HSE06 and 3.3 THz in PBEsol.", "structure": {"host": {"cell_in_Å": {"r²SCAN": {"a": 4.754, "c": 12.98}, "HSE06": {"a": 4.751, "c": 12.973}, "PBEsol": {"a": 4.773, "c": 13.008}}, "sites_in_r²SCAN": [["Al", "12c", 0.0, 0.0, 0.1482], ["O", "18e", 0.3063, 0.0, 0.25]], "starting_structure": "a measured one from the Crystallography Open Database"}, "the_guest's_place_in_r²SCAN_as_fractions_of_the_cell": [0.0, 0.0, 0.116], "nearby_atoms_in_r²SCAN_in_Å_from_the_guest_with_x_along_a_and_y_in_the_plane_of_a_and_b": [["Sn", 0.0, 0.0, 0.0], ["O", 1.15, 1.77, -0.43], ["O", -2.11, 0.12, -0.43], ["O", 0.95, -1.88, -0.43], ["O", 1.54, 0.05, 1.83], ["O", -0.81, 1.31, 1.83], ["O", -0.73, -1.36, 1.83], ["Al", -2.42, 1.38, 0.93], ["Al", 0.02, -2.78, 0.93], ["Al", 2.4, 1.41, 0.93], ["Al", 0.0, 0.0, 2.99], ["O", -0.92, -1.38, -2.55], ["O", -0.74, 1.49, -2.55], ["O", 1.66, -0.1, -2.55], ["Al", -2.44, -1.42, -1.28], ["Al", 0.0, 2.82, -1.28], ["Al", 2.45, -1.41, -1.28], ["O", -1.65, 2.63, -0.42], ["O", 3.1, 0.12, -0.42], ["O", -1.45, -2.75, -0.42]]}, "notes": {"on all the methods": ["These values are for this defect alone, spread at random, with no clusters or precipitates. The higher concentrations may be far more than the crystal can dissolve.", "A charged defect comes with free carriers or with other defects that balance its charge, and their own scattering is left out, as is any heat that carriers conduct. For a shallow dopant, the free carriers can scatter more than the dopant does.", "The charge's pull on the ions is included only within the supercell. In 16 tests in r²SCAN, carrying it on to 11 Å by Coulomb's law typically raised the added resistivity by about 10% (from −4 to +21%), so it's probably a little low here, unless other charges screen that pull. The rates at the lowest frequencies typically rose by half, and at most nearly threefold, while some others fell. In 56 more tests it moved the lowest resonance by over 10% in about a tenth, and at most by a factor of two.", "Spin–orbit coupling is left out.", "In r²SCAN, the added resistivity at 1e20 per cm³ changes by 0.33% without the finest mesh of wavevectors, by relaxation times, and by 0.14% if the second neighbours' own force constants come from the strain alone.", "One of the pure crystal's shear moduli can be found from its long waves in two ways, which elasticity requires to agree. As speeds of sound, they differ by 7% in r²SCAN, probably from errors in the supercell's most distant force constants. ", "The pure crystal's own force constants and scattering rates were calculated once beforehand, in 304 core-hours, which the runs below leave out.", "VASP prints its BRMIX warning once in a charged cell's first, rough run, since that starts from neutral atoms' density. That one is harmless."]}, "run_times": ["r²SCAN relaxation in VASP, 2 runs (80 to 160 atoms): 318 to 581 s each on 16 vCPUs (AMD EPYC, Intel Xeon).", "r²SCAN force constants in VASP, 4 runs (80 to 160 atoms): 1,534 to 3,543 s each on 16 vCPUs (AMD EPYC, Intel Xeon).", "the change in the force constants, and the supercell's stability, 4 runs: 1 to 2 s each on 4 vCPUs (AMD EPYC, Intel Xeon).", "the T-matrix, and the Boltzmann equation in phono3py, 3 runs: 202 to 209 s each on 16 vCPUs (AMD EPYC, Intel Xeon).", "the scattering's phase shifts, for any resonances, 3 runs: 77 to 88 s each on 16 vCPUs (AMD EPYC).", "HSE06 relaxation in VASP (80 atoms): 778 s on 16 vCPUs (AMD EPYC).", "HSE06 force constants in VASP, 2 runs (80 atoms): 2,747 to 3,708 s each on 16 vCPUs (AMD EPYC).", "PBEsol relaxation in VASP (80 atoms): 65 s on 16 vCPUs (Intel Xeon).", "PBEsol force constants in VASP (80 atoms): 1,034 s on 16 vCPUs (AMD EPYC)."]}